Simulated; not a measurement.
{"formula": "RbKBeI4", "space_group": "P2_1/m", "property": "orbital make-up of the electronic states", "method": {"name": "r²SCAN+rVV10, with Löwdin's projections of the states", "program": "our DFT code", "known_error": "In our tests on 61 crystals, our DFT code and VASP agreed within 0.05 eV on a centre and 1 point on a share nine times in ten, but another choice of orbitals often changes a share by 10 to 60% of itself, and typically moves a centre by 0.1 eV, or by 0.3 for an early metal's d and 0.7 for a metal's p."}, "notes": ["Our DFT code projects the states on free atoms' orbitals, made orthogonal by Löwdin's method, and our own script averages over energy, so counts and shares are approximate.", "A shell's centre is the mean energy of the middle 80% of its filled states, over all its element's atoms, and its marks are the means around their 10% and 90% points. Its count includes its share of the bonds, so a formally empty shell has one too.", "Energies are from the valence-band top, and states are counted down to −17 eV. A shell may have gaps between its marks, so its centre is a mean and needn't be a level. Weight in a distant band can pull a mark far out, and the centre too.", "The shares of the highest filled and the lowest empty state are means over any states that are degenerate with them. Those within 0.3 eV can differ, since a flatter band nearby can outweigh that state.", "These states are calculated without spin–orbit coupling, which would split I 5p and Rb 4p.", "The remaining notes are on the crystal's structure and ground state.", "The gap of a halide in r²SCAN+rVV10 is typically 25 to 35% too narrow, by our tests.", "With spin–orbit coupling a gap in r²SCAN+rVV10 is usually too narrow, so it needn't be nearer the real one than the gap without."], "caution": "Some of these results are doubtful; see the notes after them.", "values": {"filled_shells": {"Rb 4p": {"electrons_per_atom": 6.0, "centre_eV": -10.02, "lower_mark_eV": -10.1, "upper_mark_eV": -10.0}, "K 3p": {"electrons_per_atom": 6.0, "centre_eV": -12.76, "lower_mark_eV": -12.8, "upper_mark_eV": -12.6}, "I 5p": {"electrons_per_atom": 5.4, "centre_eV": -1.2, "lower_mark_eV": -2.8, "upper_mark_eV": -0.3}}, "shares_within_0.3_eV_of_the_valence_band_top_percent": {"I 5p": 99, "the rest": 1}, "shares_within_0.3_eV_of_the_conduction_band_bottom_percent": {"I 5p": 10, "the rest": 90}, "shares_of_the_highest_filled_state_percent": {"I 5p": 98, "the rest": 2}, "shares_of_the_lowest_empty_state_percent": {"I 5p": 3, "the rest": 97}}, "structure": {"cell": {"a": 7.286, "b": 7.852, "c": 10.095, "beta": 109.93}, "sites": [["Rb", "2e", 0.1879, 0.25, 0.4096], ["K", "2e", 0.3062, 0.25, 0.9644], ["Be", "2e", 0.6888, 0.25, 0.7867], ["I", "2e", 0.8631, 0.25, 0.0405], ["I", "2e", 0.9091, 0.25, 0.6534], ["I", "4f", 0.5188, 0.5017, 0.2724]], "relaxed_in": "r²SCAN+rVV10", "starting_structure": "a calculated one from the Alexandria database"}, "ground_state": {"method": "r²SCAN+rVV10", "program": "our DFT code", "energy_above_hull_meV_per_atom": 0, "magnetic_order": "none"}, "notes_on_the_results": {"notes": ["The highest energy at which Rb 4p holds most of the states is −9.96 eV, and the next band begins 6.05 eV above that. The highest energy at which K 3p holds most of the states is −12.71 eV, and the next band begins 0.65 eV above that.", "The rest of the states lies in shells that aren't named, such as most elements' outer s, or in no orbital, as between the atoms. At the conduction-band bottom it is so large that the named shells are a poor description. Most metals' empty p shells aren't projected on, so their neighbours' counts and shares take in part of that weight."]}, "run_times": {"this_property": ["Our DFT code, r²SCAN+rVV10 single point with density of states (14 atoms, 48 k-points, 336-point k-mesh for the density of states): 84 s on 16 vCPUs (Intel Xeon)."]}}